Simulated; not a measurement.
{"formula": "ZrTa2", "space_group": "Fd-3m", "property": "relaxed structure and formation energy", "method": {"name": "r²SCAN", "program": "dft", "known_error": "On alloys and other crystals with few anions or none in our tests, it missed measured formation enthalpies by 0.05 eV per atom and volumes by 1.5% on average. Its competing phases and elements may have used any of our builds. Put on one zero, their energies agreed within 0.13 meV per atom in nine of ten, but about one magnetic run in fifty ended in another state."}, "notes": ["A learned potential took the relaxation's first steps, and DFT finished it. No distortion of lower symmetry was looked for, except any that an order of spins or orbitals brings, so the crystal may be unstable against one.", "The values with spin–orbit coupling rest on a further run, with no atom moved and the spins started along c. All the others leave it out.", "The hull is built from a list of measured and predicted phases of these elements, in the same method. Most of those were relaxed by a learned potential and then loosely by DFT, which in a few left the potential's cell as it was.", "In our tests the cohesive energies of 22 transition metals missed by 0.4 eV per atom on average, and a compound carries its elements' errors in proportion.", "The states at the Fermi level are averaged over about 0.1 eV.", "The formation energy is relative to ω-Zr (lower in r²SCAN than its usual form) and bcc Ta."], "caution": "Some of these results are doubtful; see the notes after them.", "structure": {"origin_choice": 2, "cell": {"a": 7.861}, "sites": [["Zr", "8a", 0.125, 0.125, 0.125], ["Ta", "16d", 0.5, 0.5, 0.5]], "relaxed_in": "r²SCAN", "before_relaxation": {"source": "a calculated one from the Open Quantum Materials Database", "space_group": "Fd-3m", "origin_choice": 2, "cell": {"a": 7.867}, "sites": [["Zr", "8a", 0.125, 0.125, 0.125], ["Ta", "16d", 0.5, 0.5, 0.5]]}}, "values": {"formation_energy_eV_per_atom": 0.091, "energy_above_hull_meV_per_atom": 97, "cohesive_energy_eV_per_atom": 7.11, "band_gap_eV": 0.0, "states_at_fermi_level_per_eV_per_atom": 1.88, "unenhanced_sommerfeld_coefficient_mJ_per_K2_per_mol_of_atoms": 4.43, "density_g_per_cm3": 12.39, "volume_Å3_per_atom": 20.24, "magnetic_order": "ferromagnetic", "kind_of_order_is_decided_in_this_method": true, "net_moment_μB_per_formula_unit": 0.93, "formation_energy_with_spin_orbit_eV_per_atom": 0.083, "band_gap_with_spin_orbit_eV": 0.0, "states_at_fermi_level_with_spin_orbit_per_eV_per_atom": 1.84, "dimensions_of_bonding": 3, "is_polar": false, "nearest_neighbours_Å": {"Ta–Ta": 2.78, "Zr–Ta": 3.26}, "neighbours": {"Zr": "12 Ta at 3.26 Å and 4 Zr at 3.40 Å", "Ta": "6 Ta at 2.78 Å and 6 Zr at 3.26 Å [icosahedron]"}, "lowest_mixture_of_other_formulas": [{"formula": "Ta", "space_group": "P-42_1m", "share_of_atoms": 0.667, "formation_energy_eV_per_atom": -0.01, "lies_below_the_elements_reference": true, "structure_is_from": "the Materials Project"}, {"formula": "Zr", "share_of_atoms": 0.333}], "energy_above_that_mixture_meV_per_atom": 97}, "notes_on_the_results": {"notes": ["Another structure of this formula, one built by analogy with a form of ZrV₂, in space group P6_3/mmc, lies 35 meV per atom below the crystal. That structure has a formation energy of 0.056 eV per atom and 20.1 Å³ per atom, and is listed with 12 atoms in its primitive cell. On its own mesh of k-points, that structure's gap is zero in r²SCAN.", "DFT often gives a metal weak moments that the real one lacks, so this one's may not be real.", "Spin–orbit coupling takes its largest spin moment from 0.32 to 0.16 μB."]}, "run_times": {"relaxation_and_ground_state": ["The learned potential PET-MAD, first guess at the structure, which DFT may not use (6 atoms): 12 s on 4 vCPUs (AMD EPYC).", "r²SCAN single point, 8 runs (6 atoms): from 5 s (7×7×7 k-mesh, light settings) to 18 s (9×9×9 k-mesh, spin-polarised) on 4 vCPUs, summing to 86 s.", "r²SCAN single point, 2 runs (12 atoms, 256 k-points, spin-polarised, light settings): 17 to 22 s each on 16 vCPUs (Intel Xeon).", "r²SCAN relaxation, 2 runs (6 atoms): 8 s (9×9×9 k-mesh, 4 steps) and 19 s (7×7×7 k-mesh, spin-polarised, 5 steps) on 4 vCPUs (Intel Xeon).", "r²SCAN single point, 2 runs (spin-polarised, light settings): 33 s (12 atoms, 216 k-points) and 2.9 min (24 atoms, 108 k-points) on 16 vCPUs (Intel Xeon).", "r²SCAN single point with band energies (6 atoms, 9×9×9 k-mesh, bands at 72 k-points, spin-polarised): 16 s on 4 vCPUs (AMD EPYC).", "r²SCAN single point with density of states (6 atoms, 6×6×6 k-mesh, 12×12×12 k-mesh for the density of states, spin-polarised): 11 s on 4 vCPUs (AMD EPYC).", "r²SCAN+SOC single point with density of states (6 atoms, 6×6×6 k-mesh, 12×12×12 k-mesh for the density of states): 25 s on 16 vCPUs (Intel Xeon).", "Together these used 82 vCPU-minutes."]}}